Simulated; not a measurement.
{"material": "amorphous SiO₂/largely crystalline HfO₂ with an oxide layer of 75% B and 25% Ti", "family": "dipole layers between amorphous silica and largely crystalline hafnia", "design": {"dopant": "B", "codopant": "Ti", "share": 25}, "added_cations_1e14_per_cm2": {"B": 5.44, "Ti": 1.81}, "method": "Learned potentials made this structure. NEP89 quenched the two films, and PET-MAD relaxed them, and then, with every mass set to 25 u, melted the middle of the stack at 5000 K, held it at 3200 K for 4.5 ps, cooled it to 1400 K in 9 ps and then to 100 K, and relaxed it. r²SCAN at 500 eV (PAW, Γ point, dipole correction) then relaxed it for up to 12 steps, towards 0.12 eV/Å. Atoms tagged 0 stayed where the potentials put them, and those tagged 2 moved as one body. The undoped stacks' and crystalline oxides' values were calculated beforehand in the DFT code, with the same PAW files. A threshold shift is the vacuum step of a blank, which is the same stack with a layer of HfO₂, less this stack's.", "check_against_measurements": "This method missed its check: for six elements, differences between mean shifts were 0.32 V off, where 0.25 was allowed and predicting no change gives 0.44. That supports a large change's direction, and not its size. The other quantities are unchecked. No measured shift was compared for B. Measured with Ti alone, in other stacks: about +0.25 V for 1 nm of its oxide (Maeng et al., Applied Physics Letters 96, 082905, 2010).", "limits": "There is no silicon channel, gate metal or fixed charge, and the layer was put at the interface by hand. The potentials have no explicit long-range electrostatics. PET-MAD's energies favour large dipoles more than r²SCAN's do, so it probably exaggerates differences between layers. The slab's free faces can set its gap. The melt's height is fixed by an assumed volume for each oxide, which the added thickness mostly repeats.", "note": "This is one small glass. Its step scatters from glass to glass by 0.6 to 1.2 V, depending on the layer, so only the mean of many is a prediction. A state's shares are as the DFT code divides it among the atoms, and another division would give other shares.", "zero_of_the_shifts": "The blank only adds HfO₂ to HfO₂, which should shift nothing, yet its vacuum step lies 0.26 ± 0.05 V from that of the stack with no layer, for an unknown cause. So the zero of these shifts is unsure by about that much, and those from the blank were mostly more negative than the measured ones. This layer's mean shift is negative from the blank and positive from the stack with no layer, so the calculation doesn't show which way it moves a threshold.", "threshold_shift_of_all_cells_V": {"mean": -0.088, "standard_error": 0.072, "cells": 128, "mean_from_the_stack_with_no_layer": 0.177}, "r2SCAN": {"vacuum_step_hafnia_less_silica_eV": -1.228, "slab_gap_eV": 3.395, "highest_filled_state_shares": {"O": 0.94, "Si": 0.0, "Hf": 0.06, "B": 0.0, "Ti": 0.0}, "lowest_empty_state_shares": {"O": 0.21, "Si": 0.01, "Hf": 0.01, "B": 0.01, "Ti": 0.75}, "threshold_shift_V": -0.357, "largest_force_left_eV_per_angstrom": 0.111, "dopants": {"B": {"effective_coordination_number": 2.97, "oxygen_bond_angstrom": 1.374, "share_of_its_oxygens_on_Si": 0.2, "share_of_its_oxygens_on_Hf": 0.4}, "Ti": {"effective_coordination_number": 4.3, "oxygen_bond_angstrom": 1.867, "share_of_its_oxygens_on_Si": 0.4, "share_of_its_oxygens_on_Hf": 0.3}}, "Si_O_Si_bridges": 45, "oxygens_on_one_Si": 6, "O_O_bonds": 0}, "structure_from_the_learned_potentials": {"cell_angstrom": [10.5, 10.5, 29.0], "elements": "O O Si O O O O Si O O O Si O O O Si O Si Si O O O O O O O Si O Si Si O O O Si O O Si O Si O Si O O O O Si O O Si O Si O O O O Si O O Si O O Si Si O O Si Si O Si Si O O O Hf O Hf O Hf Hf Hf Hf Hf O O O O O Hf O O O O O O O Hf O Hf O Hf O Hf O O Hf O Hf O Hf O O O Hf O O O O Hf O O O O O Hf O Hf Hf O O O Hf O Hf O O O O Hf O Hf O O O O B O Ti O B O Ti O O B B O O O O O O O B O B", "tags": "011101100111100111110100110110010101000001100110000011000111101100001101111222121222221211121211222122211122121111222122121211211211111122222121111111111111111111111", "positions_angstrom": [[8.967, 6.445, 8.42], [9.959, 9.998, 13.102], [2.085, 2.644, 11.839], [4.952, 6.753, 10.001], [9.405, 0.626, 8.306], [9.975, 7.142, 12.497], [9.574, 5.133, 10.689], [9.169, 3.607, 6.551], [5.308, 5.463, 5.592], [4.126, 6.959, 16.205], [9.536, 4.611, 13.228], [7.257, 7.316, 12.045], [3.179, 7.791, 11.746], [7.286, 8.563, 8.184], [1.901, 3.538, 7.833], [0.562, 0.247, 12.214], [8.177, 0.614, 10.563], [2.03, 4.339, 9.224], [9.439, 10.478, 9.76], [2.694, 9.544, 9.886], [4.008, 9.13, 7.673], [3.624, 4.69, 9.366], [6.119, 5.39, 8.025], [0.86, 5.498, 9.093], [5.923, 1.854, 11.186], [8.0, 2.887, 12.119], [3.455, 10.267, 8.668], [7.458, 5.731, 12.323], [3.083, 9.355, 11.442], [6.698, 5.622, 6.473], [3.082, 10.198, 5.511], [0.237, 0.309, 10.629], [2.336, 0.606, 7.844], [7.39, 1.442, 11.712], [7.866, 4.524, 6.126], [0.886, 1.806, 12.536], [9.377, 0.523, 6.679], [7.292, 7.122, 6.117], [1.704, 3.716, 6.23], [3.676, 7.601, 5.377], [1.979, 0.696, 6.249], [1.96, 9.943, 12.419], [5.686, 7.559, 12.312], [3.804, 6.419, 7.557], [4.608, 0.813, 9.191], [2.733, 5.087, 13.105], [3.272, 1.754, 11.248], [8.884, 2.026, 6.227], [8.414, 7.812, 9.094], [9.402, 3.874, 8.136], [4.685, 5.792, 8.748], [0.396, 0.261, 6.102], [1.589, 3.48, 10.533], [2.684, 3.48, 13.086], [2.661, 4.949, 5.667], [9.754, 5.168, 9.041], [0.123, 4.007, 5.869], [1.368, 5.528, 12.345], [7.954, 4.3, 12.949], [4.038, 5.457, 12.208], [7.686, 7.534, 10.519], [7.172, 8.71, 6.55], [10.267, 5.576, 12.132], [4.532, 10.095, 11.596], [8.358, 9.813, 6.181], [4.127, 9.036, 6.056], [3.829, 6.07, 5.974], [2.122, 2.226, 5.673], [4.468, 6.854, 11.547], [4.624, 1.028, 10.811], [5.762, 9.239, 5.884], [9.549, 8.88, 9.472], [6.778, 2.666, 16.387], [7.245, 2.851, 18.518], [4.879, 0.766, 15.243], [3.87, 9.332, 22.088], [0.369, 5.451, 23.568], [2.118, 1.496, 23.192], [3.771, 8.289, 17.65], [7.366, 4.088, 22.098], [5.848, 5.836, 19.556], [2.119, 6.748, 23.196], [9.109, 5.498, 21.617], [7.371, 7.896, 23.623], [9.106, 0.247, 21.605], [0.368, 7.894, 23.619], [7.305, 9.478, 19.98], [0.368, 4.085, 22.094], [7.783, 0.889, 17.796], [9.599, 6.528, 17.487], [7.36, 1.57, 20.031], [5.621, 8.218, 21.807], [2.79, 1.63, 15.845], [2.117, 5.497, 21.613], [5.421, 9.738, 17.567], [0.351, 8.197, 18.286], [7.366, 2.643, 23.621], [7.368, 9.334, 22.088], [9.115, 2.972, 21.805], [9.088, 5.552, 19.4], [9.117, 8.218, 21.804], [0.367, 9.333, 22.09], [7.363, 0.201, 23.562], [0.497, 4.31, 19.926], [6.518, 0.448, 16.288], [0.385, 9.478, 19.975], [9.114, 1.497, 23.19], [5.616, 2.971, 21.807], [1.993, 0.308, 19.475], [5.62, 5.5, 21.615], [3.869, 9.925, 19.89], [2.089, 4.438, 17.849], [0.541, 3.042, 18.209], [5.226, 1.934, 18.483], [3.87, 0.198, 23.561], [2.12, 2.968, 21.802], [0.368, 2.641, 23.614], [8.942, 0.101, 19.375], [5.615, 0.248, 21.603], [3.869, 7.892, 23.619], [7.382, 4.309, 20.037], [2.118, 8.218, 21.804], [7.521, 6.759, 19.326], [5.62, 6.747, 23.201], [0.604, 2.417, 16.34], [3.909, 3.451, 18.002], [5.616, 1.494, 23.191], [5.838, 4.455, 18.033], [3.849, 4.47, 19.803], [0.36, 0.2, 23.561], [5.775, 0.202, 19.489], [7.503, 9.833, 14.991], [2.029, 5.688, 19.465], [0.099, 1.383, 19.215], [4.454, 7.18, 19.122], [9.365, 9.362, 17.883], [7.365, 5.451, 23.579], [9.117, 6.748, 23.2], [3.865, 2.64, 23.621], [3.868, 4.085, 22.095], [2.115, 0.245, 21.608], [9.102, 3.778, 18.202], [3.868, 5.45, 23.57], [3.021, 9.786, 15.293], [3.809, 5.787, 15.598], [7.698, 5.638, 16.323], [9.868, 8.262, 13.922], [6.926, 4.106, 14.177], [7.482, 9.776, 13.638], [2.112, 7.09, 18.028], [6.43, 4.375, 15.893], [4.458, 4.579, 15.969], [2.889, 5.732, 14.575], [3.58, 0.565, 15.436], [1.635, 9.689, 15.12], [1.004, 8.53, 14.81], [2.042, 9.555, 17.905], [9.136, 7.22, 15.247], [7.845, 8.514, 13.063], [7.192, 0.402, 12.94], [0.883, 0.32, 15.31], [2.518, 2.068, 18.68], [1.399, 1.484, 15.819], [0.235, 6.795, 19.746], [8.807, 6.468, 16.346]]}, "structure_after_r2SCAN": {"cell_angstrom": [10.5, 10.5, 29.0], "elements": "O O Si O O O O Si O O O Si O O O Si O Si Si O O O O O O O Si O Si Si O O O Si O O Si O Si O Si O O O O Si O O Si O Si O O O O Si O O Si O O Si Si O O Si Si O Si Si O O O Hf O Hf O Hf Hf Hf Hf Hf O O O O O Hf O O O O O O O Hf O Hf O Hf O Hf O O Hf O Hf O Hf O O O Hf O O O O Hf O O O O O Hf O Hf Hf O O O Hf O Hf O O O O Hf O Hf O O O O B O Ti O B O Ti O O B B O O O O O O O B O B", "tags": "011101100111100111110100110110010101000001100110000011000111101100001101111222121222221211121211222122211122121111222122121211211211111122222121111111111111111111111", "positions_angstrom": [[8.967, 6.445, 8.42], [9.996, 9.937, 13.071], [2.108, 2.616, 11.833], [4.97, 6.748, 9.998], [9.405, 0.626, 8.306], [10.029, 7.109, 12.469], [9.605, 5.105, 10.69], [9.169, 3.607, 6.551], [5.308, 5.463, 5.592], [4.427, 6.779, 16.161], [9.602, 4.562, 13.204], [7.283, 7.259, 12.02], [3.218, 7.759, 11.744], [7.286, 8.563, 8.184], [1.901, 3.538, 7.833], [0.594, 0.204, 12.196], [8.196, 0.541, 10.546], [2.029, 4.337, 9.226], [9.474, 10.45, 9.744], [2.717, 9.52, 9.883], [4.008, 9.13, 7.673], [3.621, 4.694, 9.364], [6.119, 5.39, 8.025], [0.86, 5.498, 9.093], [5.966, 1.825, 11.178], [8.1, 2.844, 12.007], [3.455, 10.267, 8.668], [7.512, 5.679, 12.293], [3.122, 9.321, 11.434], [6.698, 5.622, 6.473], [3.082, 10.198, 5.511], [0.275, 0.279, 10.608], [2.336, 0.606, 7.844], [7.437, 1.401, 11.681], [7.866, 4.524, 6.126], [0.915, 1.763, 12.521], [9.377, 0.523, 6.679], [7.292, 7.122, 6.117], [1.704, 3.716, 6.23], [3.676, 7.601, 5.377], [1.979, 0.696, 6.249], [1.994, 9.907, 12.403], [5.721, 7.487, 12.331], [3.804, 6.419, 7.557], [4.608, 0.813, 9.191], [2.791, 5.042, 13.11], [3.312, 1.743, 11.255], [8.884, 2.026, 6.227], [8.414, 7.812, 9.094], [9.402, 3.874, 8.136], [4.685, 5.792, 8.748], [0.396, 0.261, 6.102], [1.606, 3.462, 10.532], [2.704, 3.44, 13.088], [2.661, 4.949, 5.667], [9.754, 5.168, 9.041], [0.123, 4.007, 5.869], [1.428, 5.509, 12.36], [8.039, 4.238, 12.866], [4.076, 5.405, 12.183], [7.68, 7.494, 10.493], [7.172, 8.71, 6.55], [10.33, 5.545, 12.122], [4.567, 10.068, 11.578], [8.358, 9.813, 6.181], [4.127, 9.036, 6.056], [3.829, 6.07, 5.974], [2.122, 2.226, 5.673], [4.499, 6.814, 11.549], [4.656, 1.011, 10.812], [5.762, 9.239, 5.884], [9.574, 8.854, 9.456], [6.997, 2.415, 16.236], [7.494, 2.55, 18.371], [5.043, 0.502, 15.118], [4.126, 8.98, 21.931], [0.625, 5.098, 23.411], [2.373, 1.143, 23.034], [4.016, 8.037, 17.662], [7.622, 3.736, 21.941], [6.071, 5.495, 19.427], [2.374, 6.395, 23.039], [9.364, 5.146, 21.459], [7.626, 7.543, 23.465], [9.362, -0.105, 21.448], [0.624, 7.541, 23.461], [7.563, 9.16, 19.818], [0.624, 3.732, 21.936], [7.998, 0.585, 17.668], [9.798, 6.263, 17.333], [7.601, 1.268, 19.893], [5.877, 7.865, 21.65], [2.969, 1.451, 15.646], [2.373, 5.145, 21.455], [5.649, 9.437, 17.445], [0.587, 7.884, 18.097], [7.622, 2.29, 23.463], [7.624, 8.982, 21.931], [9.37, 2.619, 21.647], [9.324, 5.257, 19.249], [9.373, 7.865, 21.647], [0.623, 8.98, 21.932], [7.618, -0.152, 23.405], [0.752, 4.004, 19.784], [6.679, 0.258, 16.179], [0.638, 9.143, 19.813], [9.37, 1.145, 23.033], [5.872, 2.619, 21.649], [2.216, -0.012, 19.322], [5.875, 5.147, 21.457], [4.11, 9.538, 19.694], [2.346, 4.152, 17.732], [0.782, 2.755, 18.092], [5.477, 1.6, 18.29], [4.125, -0.154, 23.404], [2.376, 2.616, 21.644], [0.624, 2.289, 23.456], [9.192, -0.213, 19.207], [5.871, -0.104, 21.445], [4.124, 7.54, 23.461], [7.617, 3.988, 19.886], [2.374, 7.866, 21.647], [7.734, 6.433, 19.189], [5.876, 6.394, 23.044], [0.816, 2.298, 16.182], [4.126, 3.126, 17.866], [5.872, 1.141, 23.034], [6.048, 4.136, 17.895], [4.1, 4.082, 19.68], [0.616, -0.152, 23.404], [6.041, -0.111, 19.336], [7.784, 9.746, 14.906], [2.306, 5.41, 19.32], [0.349, 1.066, 19.059], [4.568, 6.767, 19.104], [9.635, 9.094, 17.699], [7.621, 5.099, 23.421], [9.373, 6.396, 23.043], [4.121, 2.288, 23.463], [4.124, 3.732, 21.938], [2.371, -0.107, 21.451], [9.342, 3.487, 18.061], [4.124, 5.098, 23.413], [3.125, 9.61, 15.061], [4.016, 5.64, 15.545], [7.853, 5.403, 16.247], [9.9, 8.198, 13.915], [7.005, 3.967, 14.07], [7.631, 9.734, 13.555], [2.346, 6.805, 17.869], [6.586, 4.154, 15.807], [4.644, 4.402, 15.851], [3.024, 5.652, 14.586], [3.724, 0.352, 15.246], [1.74, 9.536, 14.991], [1.053, 8.382, 14.772], [2.277, 9.278, 17.736], [9.174, 7.08, 15.176], [7.903, 8.469, 12.971], [7.261, 0.377, 12.922], [1.012, 0.181, 15.198], [2.749, 1.745, 18.522], [1.576, 1.343, 15.649], [0.483, 6.476, 19.571], [8.94, 6.259, 16.243]]}, "run_times": ["melt and quench of 2 cells with the learned potential PET-MAD, 64 runs (165 atoms): 2,406 to 5,073 s each on 4 vCPUs (AMD EPYC, Intel Xeon).", "r²SCAN relaxation, 128 runs (165 atoms): 118 to 1,093 s each on 16 vCPUs (AMD EPYC, Intel Xeon).", "HSE06 single point, 4 runs (165 atoms): 463 to 652 s each on 16 vCPUs (AMD EPYC, Intel Xeon)."]}